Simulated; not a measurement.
{"formula": "Zr6GeAs3P2", "space_group": "C2/m", "property": "plasma frequency and Fermi velocity", "method": {"name": "r²SCAN", "program": "The DFT code and BoltzTraP2 26.3.1", "known_error": "In our tests on 28 metals, its plasma frequencies missed the measured ones by 13% in the median and were mostly too high, most of all in the magnets Fe and FeSn, at 1.7 and 2.6 times the measured."}, "notes": ["BoltzTraP2 interpolated the bands from 5330 irreducible k-points. The sums over the Fermi surface are at 300 K, without spin–orbit coupling. The plasma frequency is Drude's, unscreened. All electrons are taken to have one mean free path λ, which isn't calculated. Correlations that make electrons heavier are left out."], "values": {"plasma_frequency_eV": 3.43, "rms_fermi_velocity_1e5_m_per_s": 4.75, "resistivity_times_mean_free_path_1e-16_ohm_m2": 21.5, "lowest_plasma_frequency_eV": 2.54, "highest_plasma_frequency_eV": 4.34, "resistivity_times_mean_free_path_along_best_axis_1e-16_ohm_m2": 14.6, "resistivity_times_mean_free_path_along_worst_axis_1e-16_ohm_m2": 32.9}, "structure": {"cell": {"a": 16.72, "b": 3.81, "c": 7.667, "beta": 103.9}, "sites": [["Zr", "4i", 0.1685, 0, 0.1011], ["Zr", "4i", 0.1727, 0, 0.5698], ["Zr", "4i", 0.4937, 0, 0.7478], ["Ge", "2a", 0, 0, 0], ["As", "2c", 0, 0, 0.5], ["As", "4i", 0.3358, 0, 0.1674], ["P", "4i", 0.3329, 0, 0.6668]], "relaxed_in": "r²SCAN", "starting_structure": "a calculated one from the Alexandria database"}, "ground_state": {"method": "r²SCAN", "program": "dft", "energy_above_hull_meV_per_atom": 62, "magnetic_order": "none"}, "notes_on_the_results": {"notes": ["The plasma frequency is 4.34 eV along b, 3.18 at 12° from the normal to the ab plane and 2.54 at 12° from a, with a root mean square of 3.43. On their own k-mesh, these sums have 0.39 states per eV and atom at the Fermi level.", "The resistivity times λ is 14.6 × 10⁻¹⁶ Ω m² along b, 24.6 at 25° from the normal to the ab plane and 32.9 at 3° from [10−1], with a harmonic mean of 21.5."]}, "run_times": {"this_property": ["r²SCAN single point with band energies, 13 runs (12 atoms, 200 k-points): from 11 s (bands at 262 k-points) to 70 s (bands at 1,333 k-points) on 16 vCPUs, summing to 7.8 min.", "BoltzTraP2, band interpolation and Boltzmann transport, 4 runs (12 atoms, 7 bands): from 5 s (86 irreducible k-points) to 16 s (1,897 irreducible k-points) on 4 vCPUs (Intel Xeon), summing to 33 s.", "BoltzTraP2, band interpolation and Boltzmann transport (12 atoms, 7 bands, 5,330 irreducible k-points): 66 s on 32 vCPUs (AMD EPYC).", "Together these used 2.7 vCPU-hours."]}}